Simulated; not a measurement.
{"formula": "InHf4S8", "space_group": "R-3m", "property": "plasma frequency and Fermi velocity", "method": {"name": "r²SCAN+rVV10", "program": "The DFT code and BoltzTraP2 26.3.1", "known_error": "In our tests on 28 metals, its plasma frequencies missed the measured ones by 13% in the median and were mostly too high, most of all in the magnets Fe and FeSn, at 1.7 and 2.6 times the measured."}, "notes": ["BoltzTraP2 interpolated the bands from 198 irreducible k-points. The sums over the Fermi surface are at 300 K, without spin–orbit coupling. The plasma frequency is Drude's, unscreened. All electrons are taken to have one mean free path λ, which isn't calculated. Correlations that make electrons heavier are left out."], "structure": {"cell": {"a": 7.199, "c": 22.08}, "sites": [["In", "3a", 0, 0, 0], ["Hf", "3b", 0, 0, 0.5], ["Hf", "9d", 0.5, 0, 0.5], ["S", "6c", 0, 0, 0.2328], ["S", "18h", 0.1665, 0.8335, 0.5672]], "relaxed_in": "r²SCAN+rVV10", "starting_structure": "a calculated one from the Alexandria database"}, "values": {"plasma_frequency_eV": 2.1, "rms_fermi_velocity_1e5_m_per_s": 3.67, "resistivity_times_mean_free_path_1e-16_ohm_m2": 42.5, "lowest_plasma_frequency_eV": 0.53, "highest_plasma_frequency_eV": 2.54, "resistivity_times_mean_free_path_along_best_axis_1e-16_ohm_m2": 29.0, "resistivity_times_mean_free_path_along_worst_axis_1e-16_ohm_m2": 593}, "ground_state": {"method": "r²SCAN+rVV10", "program": "dft", "energy_above_hull_meV_per_atom": 40, "magnetic_order": "none"}, "notes_on_the_results": {"notes": ["The plasma frequency is 2.54 eV in the ab plane and 0.53 along c, with a root mean square of 2.10. On their own k-mesh, these sums have 0.32 states per eV and atom at the Fermi level.", "The resistivity times λ is 29.0 × 10⁻¹⁶ Ω m² in the ab plane and 593 along c, with a harmonic mean of 42.5."]}, "run_times": {"this_property": ["r²SCAN+rVV10 single point with band energies, 5 runs (13 atoms, 196 k-points): from 14 s (bands at 32 k-points) to 43 s (bands at 320 k-points) on 16 vCPUs (AMD EPYC), summing to 2.3 min.", "BoltzTraP2, band interpolation and Boltzmann transport, 3 runs (13 atoms, 3 bands): from 2 s (198 irreducible k-points) to 3 s (72 irreducible k-points) on 4 vCPUs (AMD EPYC), summing to 8 s.", "Together these used 37 vCPU-minutes."]}}